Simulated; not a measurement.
{"formula": "C12H7FeNO3S3", "space_group": "P2_1", "property": "effective masses", "method": {"name": "r²SCAN+rVV10 without spin–orbit coupling or phonons, as the bare bands' conductivity masses, averaged over each edge's carriers at 300 K", "program": "The DFT code and BoltzTraP2 26.3.1"}, "notes": ["A carrier's mass is the harmonic mean over directions.", "The distance to the next band is the least at one k-point, among the states within 0.1 eV of the edge.", "A density-of-states mass gives the effective density of states at 300 K, and can lie under the conductivity mass where a band isn't parabolic.", "Coordinates of k are in the reciprocal axes of the conventional cell."], "caution": "Some of these results are doubtful; see the notes after them.", "values": {"electron_mass_mₑ": 2.9, "electron_masses_by_direction_mₑ": {"normal to the ab plane": 2.0, "along a": 3.6, "along b": 4.0}, "electron_density_of_states_mass_mₑ": 2.6, "effective_density_of_conduction_states_at_300_K_per_cm3": 1.1e+20, "conduction_bottom_at": "zone-boundary point k = (0.5, 0, −0.5)", "distance_to_the_next_conduction_band_eV": 0.18, "hole_mass_mₑ": 7.7, "hole_masses_by_direction_mₑ": {"along b": 5.9, "at 6° from the normal to the bc plane": 6.7, "at 6° from c": 14}, "hole_density_of_states_mass_mₑ": 5.0, "effective_density_of_valence_states_at_300_K_per_cm3": 2.8e+20, "valence_top_at": "zone-boundary point k = (0.5, 0, 0)", "distance_to_the_next_valence_band_eV": 0.07}, "structure": {"cell": {"a": 9.055, "b": 7.079, "c": 10.637, "beta": 96.07}, "sites": [["N", "2a", 0.0863, -0.0055, 0.37], ["H", "2a", 0.1121, 0.004, 0.8644], ["H", "2a", 0.1293, 0.5037, 0.2676], ["H", "2a", 0.2212, 0.3612, 0.053], ["H", "2a", 0.2155, 0.6132, 0.0565], ["H", "2a", 0.3476, 1.0038, 0.7656], ["H", "2a", 0.3464, 0.0021, 0.5347], ["H", "2a", 0.3901, 0.4935, 0.0725], ["Fe", "2a", 0.2335, 0.9917, 0.2484], ["C", "2a", 0.0266, 0.4992, 0.4416], ["C", "2a", 0.0263, 0.5014, 0.3107], ["C", "2a", 0.0595, 0.4955, 0.6722], ["C", "2a", 0.1036, 0.4937, 0.8024], ["C", "2a", 0.1097, 0.0023, 0.7625], ["C", "2a", 0.1069, 0.9978, 0.5009], ["C", "2a", 0.2427, 1.0021, 0.7064], ["C", "2a", 0.2427, 0.0004, 0.5765], ["C", "2a", 0.2765, 0.4905, 0.0276], ["C", "2a", 0.3299, 0.1951, 0.3054], ["C", "2a", 0.3472, 0.8174, 0.3281], ["C", "2a", 0.3286, -0.023, 0.1145], ["O", "2a", 0.4029, 0.3217, 0.3401], ["O", "2a", 0.3818, -0.0323, 0.0209], ["O", "2a", 0.4316, 0.714, 0.3785], ["S", "2a", 0.0382, 0.9884, 0.1073], ["S", "2a", 0.179, 0.4986, 0.5549], ["S", "2a", 0.2896, 0.4971, 0.8601]], "relaxed_in": "r²SCAN+rVV10", "starting_structure": "a measured one from the Crystallography Open Database"}, "ground_state": {"method": "r²SCAN+rVV10", "program": "dft", "energy_above_hull_meV_per_atom": 288, "magnetic_order": "none"}, "notes_on_the_results": {"notes": ["The remaining notes are on the crystal's structure and ground state.", "The crystal's relaxation moved far from the starting structure.", "Its volume ends 7% smaller than in the measured structure from which it began. The calculation leaves out thermal and zero-point expansion.", "In our tests on crystals of molecules, so narrow a gap in r²SCAN+rVV10 was typically 40 to 50% narrower than HSE06's."], "on_the_method": {"known_error": "We have no test on crystals of molecules or on bands as narrow as its holes', whose masses depend strongly on the functional, and whose real carriers often hop as small polarons."}}, "run_times": {"this_property": ["r²SCAN+rVV10 single point with band energies, 5 runs (54 atoms, 18 k-points): from 37 s (bands at 28 k-points) to 4.5 min (bands at 320 k-points) on 16 vCPUs (Intel Xeon), summing to 14 min.", "BoltzTraP2, band interpolation and Boltzmann transport (54 atoms, 4 bands, 334 irreducible k-points): 2 s on 4 vCPUs (AMD EPYC).", "Together these used 3.6 vCPU-hours."]}}